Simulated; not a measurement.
{"formula": "SrGa4O7", "space_group": "C2/c", "property": "surface energy and band edges", "of": {"face": "(1 0 0)", "termination": "half a plane of SrO, with GaO2 at 1.54 Å beneath it as cut"}, "method": {"name": "r²SCAN on a slab", "program": "dft"}, "notes": ["The cut leaves half of one plane on each side, and a face that ends in a whole plane can have very different values.", "The cut breaks 11.4 Sr–O (2.49 to 2.93 Å) and 3.8 Ga–O (1.82 Å) bonds per nm², for the two new faces together.", "The slab is bare and stoichiometric. A learned potential (PET-OMat) chose its cut and starting positions, from which r²SCAN relaxed it.", "The remaining notes are on the crystal's structure and ground state.", "The gap in r²SCAN is typically 20 to 30% too narrow, by our tests."], "caution": "Some of these results are doubtful; see the notes after them.", "structure": {"cell": {"a": 13.488, "b": 9.214, "c": 5.712, "beta": 105.81}, "sites": [["Sr", "4e", 0, 0.1869, 0.25], ["Ga", "8f", 0.1195, 0.4396, 0.7595], ["Ga", "8f", 0.1684, 0.0881, 0.7971], ["O", "4e", 0, 0.4651, 0.25], ["O", "8f", 0.1163, 0.0456, 0.053], ["O", "8f", 0.1205, 0.2576, 0.6466], ["O", "8f", 0.1887, 0.4375, 0.0946]], "relaxed_in": "r²SCAN", "starting_structure": "a measured one from the Crystallography Open Database", "slab": {"atoms": 48, "thickness_A": 13.0, "surface_cell": {"a": 5.71, "b": 9.21, "gamma": 90.0}}}, "values": {"surface_energy_J_per_m2": null, "ionisation_energy_eV": null, "electron_affinity_eV": null}, "ground_state": {"method": "r²SCAN", "program": "dft", "energy_above_hull_meV_per_atom": 4, "magnetic_order": "none"}, "notes_on_the_results": {"notes": ["More than 3.5 Å below the face, neighbouring atoms move 0.5 Å against each other as the slab relaxes, so it may no longer be a piece of this crystal. So its figures are unreliable, and none is given as a value."], "on_the_method": {"known_error": "None applies, since it gives no value."}}, "run_times": {"this_property": ["The learned potential PET-OMat, first guess at the structure, which DFT may not use (24 atoms): 11 s on 4 vCPUs (Intel Xeon).", "The learned potential PET-OMat, screening and relaxations of candidate slabs, 4 runs: from 96 s (at most 128 atoms, 1 face) to 9.2 min (at most 128 atoms, 15 faces) on 16 vCPUs, summing to 16 min.", "r²SCAN relaxation in a fixed cell, 5 runs (cell with vacuum): from 73 s (72 atoms, 6 k-points, 4 steps) to 43 min (120 atoms, 4 k-points, 10 steps) on 16 vCPUs, summing to 53 min.", "r²SCAN single point, 7 runs (cell with vacuum): from 27 s (72 atoms, 4 k-points) to 4.7 min (120 atoms, 6 k-points) on 16 vCPUs, summing to 9.7 min.", "r²SCAN single point, 3 runs (24 atoms): from 16 s to 23 s (both of those: 48 k-points) on 4 vCPUs (AMD EPYC), summing to 58 s.", "r²SCAN single point with band energies, 2 runs (cell with vacuum): 2.5 min (72 atoms, 12 k-points, bands at 29 k-points) and 17 min (120 atoms, 6 k-points, bands at 17 k-points) on 16 vCPUs (AMD EPYC).", "r²SCAN single point with band energies, 2 runs (24 atoms, bands at 1 k-point): 12 s (18 k-points) and 14 s (30 k-points) on 4 vCPUs (AMD EPYC).", "HSE06 single point with band energies (24 atoms, 18 k-points, bands at 1 k-point): 72 s on 16 vCPUs (Intel Xeon).", "HSE06 single point (72 atoms, 4 k-points, cell with vacuum): 38 min on 32 vCPUs (Intel Xeon).", "HSE06 single point (48 atoms, 6 k-points, cell with vacuum): 8.5 min on 16 vCPUs (Intel Xeon).", "Together these used 49 vCPU-hours.", "These runs were for 3 cuts of its faces together."]}}